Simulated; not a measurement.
{"formula": "PbRe2O8", "space_group": "P31m", "property": "orbital make-up of the electronic states", "method": {"name": "r²SCAN, with Löwdin's projections of the states", "program": "our DFT code", "known_error": "In our tests on 61 crystals, our DFT code and VASP agreed within 0.05 eV on a centre and 1 point on a share nine times in ten, but another choice of orbitals often changes a share by 10 to 60% of itself, and typically moves a centre by 0.1 eV, or by 0.3 for an early metal's d and 0.7 for a metal's p."}, "notes": ["Our DFT code projects the states on free atoms' orbitals, made orthogonal by Löwdin's method, and our own script averages over energy, so counts and shares are approximate.", "A shell's centre is the mean energy of the middle 80% of its filled states, over all its element's atoms, and its marks are the means around their 10% and 90% points. Its count includes its share of the bonds, so a formally empty shell has one too.", "What a shell has below the lowest energy that is counted, as in the 2s bands of N, O and F, is left out, so its count can be short.", "Energies are from the valence-band top, and states are counted down to −12 eV, or −17 for Pb 6s. A shell may have gaps between its marks, so its centre is a mean and needn't be a level. Weight in a distant band can pull a mark far out, and the centre too.", "The shares of the highest filled and the lowest empty state are means over any states that are degenerate with them. Those within 0.3 eV can differ, since a flatter band nearby can outweigh that state.", "The rest of the states lies in shells that aren't named, such as most elements' outer s, or in no orbital, as between the atoms. Most metals' empty p shells aren't projected on, so their neighbours' counts and shares take in part of that weight.", "These states are calculated without spin–orbit coupling, which would split Pb 6p and Re 5d.", "The remaining notes are on the crystal's structure and ground state.", "The gap in r²SCAN is typically 20 to 30% too narrow, by our tests.", "With spin–orbit coupling a gap in r²SCAN is usually too narrow, so it needn't be nearer the real one than the gap without."], "caution": "The crystal's structure or ground state is in some doubt; see the notes after the results.", "structure": {"cell": {"a": 11.362, "c": 4.65}, "sites": [["Pb", "1a", 0, 0, 0], ["Pb", "2b", "1/3", "2/3", 0.4539], ["Re", "3c", 0.2882, 0, 0.4886], ["Re", "3c", 0.6206, 0, 0.9864], ["O", "3c", 0.1426, 0, 0.6037], ["O", "3c", 0.2864, 0, 0.1209], ["O", "3c", 0.6154, 0, 0.6188], ["O", "3c", 0.7669, 0, 0.0894], ["O", "6d", 0.1446, 0.4335, 0.6031], ["O", "6d", 0.1473, 0.6235, 0.1018]], "relaxed_in": "r²SCAN", "starting_structure": "a calculated one from the Materials Project"}, "values": {"filled_shells": {"Pb 6s": {"electrons_per_atom": 1.9, "centre_eV": -4.51, "lower_mark_eV": -6.8, "upper_mark_eV": -0.4}, "Pb 6p": {"electrons_per_atom": 0.7, "centre_eV": -3.68, "lower_mark_eV": -5.1, "upper_mark_eV": -1.2}, "Re 5d": {"electrons_per_atom": 3.9, "centre_eV": -4.39, "lower_mark_eV": -5.0, "upper_mark_eV": -3.5}, "O 2p": {"electrons_per_atom": 4.7, "centre_eV": -2.22, "lower_mark_eV": -4.7, "upper_mark_eV": -0.6}}, "shares_within_0.3_eV_of_the_valence_band_top_percent": {"O 2p": 77, "Pb 6s": 17, "Re 5d": 2, "Pb 6p": 1, "the rest": 3}, "shares_within_0.3_eV_of_the_conduction_band_bottom_percent": {"Re 5d": 47, "O 2p": 40, "Pb 6p": 8, "the rest": 4}, "shares_of_the_highest_filled_state_percent": {"O 2p": 78, "Pb 6s": 17, "Re 5d": 1, "the rest": 3}, "shares_of_the_lowest_empty_state_percent": {"Re 5d": 47, "O 2p": 37, "Pb 6p": 11, "the rest": 5}}, "ground_state": {"method": "r²SCAN", "program": "our DFT code", "energy_above_hull_meV_per_atom": 0, "magnetic_order": "none"}, "notes_on_the_results": {"notes": ["The remaining notes are on the crystal's structure and ground state.", "The ground state's band edges weren't searched for again with spin–orbit coupling, so its gap with that may be too wide."]}, "run_times": {"this_property": ["Our DFT code, r²SCAN single point with density of states (33 atoms, 54 k-points, 432-point k-mesh for the density of states): 1.9 min on 16 vCPUs (AMD EPYC)."]}}